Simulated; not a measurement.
{"formula": "ScPdAg", "space_group": "Cmcm", "property": "orbital make-up of the electronic states", "method": {"name": "r²SCAN, with Löwdin's projections of the states", "program": "our DFT code", "known_error": "In our tests on 61 crystals, our DFT code and VASP agreed within 0.05 eV on a centre and 1 point on a share nine times in ten, but another choice of orbitals often changes a share by 10 to 60% of itself, and typically moves a centre by 0.1 eV, or by 0.3 for an early metal's d and 0.7 for a metal's p."}, "notes": ["Our DFT code projects the states on free atoms' orbitals, made orthogonal by Löwdin's method, and our own script averages over energy, so counts and shares are approximate.", "A shell's centre is the mean energy of the middle 80% of its filled states, over all its element's atoms, and its marks are the means around their 10% and 90% points. Its count includes its share of the bonds, so a formally empty shell has one too.", "Energies are from the Fermi level, and states are counted down to −12 eV, or −17 for Sc 3d. A shell may have gaps between its marks, so its centre is a mean and needn't be a level. Weight in a distant band can pull a mark far out, and the centre too.", "Densities of states are of both spins, and are converged to about 5%, except beside narrow peaks and in dips. Those at the Fermi level are averaged over about 0.1 eV, so beside a steep edge they take in its tail.", "The rest of the states lies in shells that aren't named, such as most elements' outer s, or in no orbital, as between the atoms. Most metals' empty p shells aren't projected on, so their neighbours' counts and shares take in part of that weight.", "The d shell of Sc is wide enough to take in part of the neighbours' states, so its weight in the filled states and at the Fermi level can be too high."], "values": {"filled_shells": {"Sc 3d": {"electrons_per_atom": 1.8, "centre_eV": -2.4, "lower_mark_eV": -5.1, "upper_mark_eV": -0.3}, "Pd 4d": {"electrons_per_atom": 9.3, "centre_eV": -3.48, "lower_mark_eV": -4.7, "upper_mark_eV": -2.4}, "Ag 4d": {"electrons_per_atom": 9.8, "centre_eV": -5.29, "lower_mark_eV": -6.3, "upper_mark_eV": -3.8}}, "states_at_the_fermi_level_per_eV_per_atom": 0.51, "mean_states_per_eV_per_atom_in_ranges_from_the_fermi_level": {"−1.5 to 0 eV": 0.37, "−0.3 to 0 eV": 0.47, "0 to 0.3 eV": 0.45, "0 to 1.5 eV": 0.74}, "shares_at_the_fermi_level_percent": {"Sc 3d": 53, "Pd 4d": 7, "Ag 4d": 3, "the rest": 38}, "states_at_the_fermi_level_per_eV_per_atom_of_its_element": {"Sc 3d": 0.81, "Pd 4d": 0.11, "Ag 4d": 0.039}}, "structure": {"cell": {"a": 3.569, "b": 13.747, "c": 4.275}, "sites": [["Sc", "4c", 0, 0.0891, 0.25], ["Pd", "4c", 0, 0.4272, 0.25], ["Ag", "4c", 0, 0.7588, 0.25]], "relaxed_in": "r²SCAN", "starting_structure": "a calculated one from the Alexandria database"}, "ground_state": {"method": "r²SCAN", "program": "our DFT code", "energy_above_hull_meV_per_atom": 8, "magnetic_order": "none"}, "notes_on_the_results": {"notes": ["Within 1.5 eV of the Fermi level the density of states, per eV and atom and averaged over about 0.1 eV, is highest (1.40) at +1.25 eV. Within 1.5 eV of the Fermi level it is lowest (0.29) at −1.40 eV."]}, "run_times": {"this_property": ["Our DFT code, r²SCAN single point with density of states (6 atoms, 800 k-points, 5,415-point k-mesh for the density of states): 26 s on 16 vCPUs (AMD EPYC)."]}}